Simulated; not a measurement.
{"formula": "K8Bi2Te", "space_group": "Immm", "property": "Bader charges", "method": {"name": "r²SCAN+rVV10, with Bader's analysis of the density", "program": "our DFT code", "known_error": "In our tests on over 100 crystals, our DFT code's and VASP's mean charges of an element differed by 0.01 e in the median, and by about 0.3 e at most, in perchlorates, where our DFT code's match a calculation with all the electrons."}, "notes": ["A Bader charge is not an oxidation state: in a salt it's usually smaller, and in an alloy it also counts how the atoms share the space.", "Our own script averages the atoms' charges, and gives any maximum of the density on a bond between two like atoms of a non-metal or metalloid to those atoms.", "The values leave out spin–orbit coupling.", "The remaining notes are on the crystal's structure and ground state.", "The ground state's two gaps alone don't show whether spin–orbit coupling has inverted the bands.", "Without spin–orbit coupling, the gap in r²SCAN+rVV10 of a compound of Pb, Bi or Po can be far wider than the real one, as it is in PbTe and Bi₂Te₃.", "With spin–orbit coupling a gap in r²SCAN+rVV10 is usually too narrow, unless the bands are inverted, so it needn't be nearer the real one than the gap without."], "values": {"mean_charges_e": {"K": 0.71, "Bi": -2.06, "Te": -1.59}, "mean_basin_volumes_Å3": {"K": 26.2, "Bi": 79.0, "Te": 74.1}}, "structure": {"cell": {"a": 5.971, "b": 8.34, "c": 17.954}, "sites": [["K", "4g", 0, 0.2749, 0], ["K", "4i", 0, 0, 0.1842], ["K", "8l", 0, 0.2363, 0.3488], ["Bi", "4j", 0.5, 0, 0.3208], ["Te", "2b", 0, 0.5, 0.5]], "relaxed_in": "r²SCAN+rVV10", "starting_structure": "a calculated one from the Alexandria database"}, "ground_state": {"method": "r²SCAN+rVV10", "program": "our DFT code", "energy_above_hull_meV_per_atom": 7, "magnetic_order": "none"}, "run_times": {"this_property": ["Our DFT code, r²SCAN+rVV10 single point with Bader charges (11 atoms, 120 k-points): 53 s on 4 vCPUs (Intel Xeon)."]}}